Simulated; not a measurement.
{"formula": "Zr4CoSi", "space_group": "P4/mcc", "property": "relaxed structure and formation energy", "method": {"name": "r²SCAN", "program": "dft", "known_error": "On magnetic metals in our tests, it missed measured formation enthalpies by 0.08 eV per atom and volumes by 2% on average. Its competing phases and elements may have used any of our builds. Put on one zero, their energies agreed within 0.13 meV per atom in nine of ten, but about one magnetic run in fifty ended in another state."}, "notes": ["A learned potential took the relaxation's first steps, and DFT finished it. No distortion of lower symmetry was looked for, except any that an order of spins or orbitals brings, so the crystal may be unstable against one.", "The hull is built from a list of measured and predicted phases of these elements, in the same method. Most of those were relaxed by a learned potential and then loosely by DFT, which in a few left the potential's cell as it was.", "In our tests the cohesive energies of 22 transition metals missed by 0.4 eV per atom on average, and a compound carries its elements' errors in proportion.", "The states at the Fermi level are averaged over about 0.1 eV.", "The formation energy is relative to ω-Zr (lower in r²SCAN than its usual form), ferromagnetic fcc Co (lower in r²SCAN than its usual form) and diamond Si.", "Our list of phases has no other structure of this formula, so none was compared.", "r²SCAN puts the magnetic metals Cr, Fe and Co too low in energy beside many of their compounds, so one that has been made can seem unstable, most of all where that element is among its competing phases. In our tests, the formation energies of CoSb, Co₂P, Zr₂Co, HfCo₂, FeGe, FeSi and Cr₃Si lay about 0.1 to 0.2 eV per atom above measured ones, but those of Pt's alloys with Cr or Fe (CrPt₃, FePt, FePt₃ and Fe₃Pt) lay about as far below.", "r²SCAN can give a metal moments that are too large, or that the real one lacks, and can choose the wrong order."], "caution": "Some of these results are doubtful; see the notes after them.", "values": {"formation_energy_eV_per_atom": -0.441, "energy_above_hull_meV_per_atom": 79, "cohesive_energy_eV_per_atom": 5.8, "band_gap_eV": 0.0, "states_at_fermi_level_per_eV_per_atom": 0.89, "unenhanced_sommerfeld_coefficient_mJ_per_K2_per_mol_of_atoms": 2.1, "density_g_per_cm3": 6.59, "volume_Å3_per_atom": 18.97, "magnetic_order": "ferrimagnetic", "kind_of_order_is_decided_in_this_method": false, "net_moment_μB_per_formula_unit": 0.06, "dimensions_of_bonding": 3, "is_polar": false, "nearest_neighbours_Å": {"Co–Co": 2.68, "Si–Si": 2.68, "Zr–Co": 2.73}, "neighbours": {"Zr": "2 Co at 2.73 Å, 2 Si at 2.84 Å and 11 Zr at 3.01 to 3.54 Å", "Co": "2 Co at 2.68 Å and 8 Zr at 2.73 Å", "Si": "2 Si at 2.68 Å and 8 Zr at 2.84 Å"}, "lowest_mixture_of_other_formulas": [{"formula": "Zr2Si", "space_group": "I4/mcm", "share_of_atoms": 0.5, "formation_energy_eV_per_atom": -0.827, "structure_is_from": "the Materials Project"}, {"formula": "ZrCo", "space_group": "Pm-3m", "share_of_atoms": 0.333, "formation_energy_eV_per_atom": -0.318, "structure_is_from": "the Materials Project"}, {"formula": "Zr", "share_of_atoms": 0.167}], "energy_above_that_mixture_meV_per_atom": 79}, "structure": {"cell": {"a": 6.517, "c": 5.36}, "sites": [["Zr", "8m", 0.1558, 0.3297, 0], ["Co", "2a", 0, 0, 0.25], ["Si", "2c", 0.5, 0.5, 0.25]], "relaxed_in": "r²SCAN", "before_relaxation": {"source": "a calculated one from the Alexandria database", "space_group": "P4/mcc", "cell": {"a": 6.537, "c": 5.349}, "sites": [["Zr", "8m", 0.1559, 0.3298, 0], ["Co", "2a", 0, 0, 0.25], ["Si", "2c", 0.5, 0.5, 0.25]]}}, "notes_on_the_results": {"notes": ["The magnetic order is undecided, since the lowest states are too close to rank with confidence."]}, "run_times": {"relaxation_and_ground_state": ["The learned potential PET-OMat, first guess at the structure, which DFT may not use (12 atoms): 10 s on 4 vCPUs (AMD EPYC).", "r²SCAN single point, 6 runs (12 atoms): from 9 s (180 k-points, light settings) to 30 s (256 k-points, spin-polarised, light settings) on 4 vCPUs (AMD EPYC), summing to 2.0 min.", "r²SCAN single point, 8 runs (spin-polarised): from 16 s (24 atoms, 90 k-points, light settings) to 48 s (24 atoms, 100 k-points, light settings) on 16 vCPUs (AMD EPYC), summing to 4.0 min.", "r²SCAN relaxation, 3 runs (spin-polarised, 5 steps): from 15 s (12 atoms, 160 k-points) to 76 s (24 atoms, 5×5×5 k-mesh) on 16 vCPUs (AMD EPYC), summing to 1.9 min.", "r²SCAN single point (12 atoms, 180 k-points, spin-polarised, light settings): 3.3 min on 4 vCPUs (AMD EPYC).", "r²SCAN single point, 2 runs (24 atoms, spin-polarised, light settings): 32 s (90 k-points) and 1.9 min (128 k-points) on 16 vCPUs (AMD EPYC).", "r²SCAN single point with band energies (12 atoms, 384 k-points, bands at 118 k-points, spin-polarised): 30 s on 16 vCPUs (AMD EPYC).", "Together these used 2.7 vCPU-hours."]}}